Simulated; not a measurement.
{"formula": "BaLaCrO4", "space_group": "I4mm", "property": "effective masses", "method": {"name": "r²SCAN+U without spin–orbit coupling or phonons, as the bare bands' conductivity masses, averaged over each edge's carriers at 300 K", "program": "The DFT code and BoltzTraP2 26.3.1"}, "notes": ["A carrier's mass is the harmonic mean over directions.", "The distance to the next band is the least at one k-point, among the states within 0.1 eV of the edge.", "The masses are averaged over magnetic domains.", "The moments are held in their order, which a real crystal may have lost at 300 K. Another order, even of nearly the same energy, can halve or double a heavy mass.", "Values are capped at 50 mₑ. A heavier mass is only rough, and the interpolation's noise can make it far too light.", "These masses can depend strongly on the U, and with the same U two codes differed by a quarter in one of our tests. Real carriers in such a crystal may hop as small polarons, which are left out.", "The remaining notes are on the crystal's structure and ground state.", "In our tests on oxides, the gap in r²SCAN with a U missed measured ones by 0.5 eV on average, and was about as often too wide as too narrow.", "r²SCAN+U can choose the wrong magnetic order, or give one to a crystal that really has none."], "caution": "Some of these results are doubtful; see the notes after them.", "structure": {"cell": {"a": 3.934, "c": 12.773}, "sites": [["Ba", "2a", 0, 0, 0], ["La", "2a", 0, 0, 0.2829], ["Cr", "2a", 0, 0, 0.645], ["O", "2a", 0, 0, 0.4738], ["O", "2a", 0, 0, 0.8008], ["O", "4b", 0, 0.5, 0.1547]], "relaxed_in": "r²SCAN+U (U = 1 eV on Cr)", "starting_structure": "a calculated one from the Alexandria database"}, "values": {"electron_mass_mₑ": 0.68, "electron_masses_by_direction_mₑ": {"in the ab plane": 0.59, "along c": 0.98}, "electron_density_of_states_mass_mₑ": 0.68, "effective_density_of_conduction_states_at_300_K_per_cm3": 1.4e+19, "distance_to_the_next_conduction_band_of_its_spin_eV": 0.38, "hole_mass_mₑ": 5.6, "hole_masses_by_direction_mₑ": {"in the ab plane": 3.8, "along c": "over 50"}, "hole_density_of_states_mass_mₑ": 8.7, "effective_density_of_valence_states_at_300_K_per_cm3": 6.4e+20, "distance_to_the_next_valence_band_of_its_spin_eV": 0.04}, "ground_state": {"method": "r²SCAN+U", "program": "dft", "energy_above_hull_meV_per_atom": 6, "magnetic_order": "antiferromagnetic"}, "notes_on_the_results": {"notes": ["Holes: 3.80 mₑ in the ab plane and 77 along c, with a harmonic mean of 5.57. Their density-of-states mass, with all bands and valleys, is 8.69 mₑ. At the edge's own wavevector, the next band of its spin lies 0.35 eV lower. Among the states within 0.1 eV of the edge, that vertical distance falls to about 0.04 eV.", "The magnetic cell is twice as large as the crystal's primitive cell. That folds the bands, so the next band can be the same one, brought from another wavevector."], "on_the_method": {"known_error": "We have no test on magnets or on bands as narrow as its holes', whose masses depend strongly on the functional and the U, and whose real carriers often hop as small polarons."}}, "run_times": {"this_property": ["r²SCAN+U single point with band energies, 5 runs (14 atoms, 200 k-points, spin-polarised): from 22 s (bands at 58 k-points) to 55 s (bands at 320 k-points) on 16 vCPUs (AMD EPYC), summing to 3.3 min.", "BoltzTraP2, band interpolation and Boltzmann transport (14 atoms, 10 bands, 428 irreducible k-points): 7 s on 4 vCPUs (AMD EPYC).", "Together these used 53 vCPU-minutes."]}}